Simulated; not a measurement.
{"formula": "GdGa", "space_group": "Cmcm", "property": "orbital make-up of the electronic states", "method": {"name": "r²SCAN, with Löwdin's projections of the states", "program": "our DFT code", "known_error": "In our tests on 61 crystals, our DFT code and VASP agreed within 0.05 eV on a centre and 1 point on a share nine times in ten, but another choice of orbitals often changes a share by 10 to 60% of itself, and typically moves a centre by 0.1 eV, or by 0.3 for an early metal's d and 0.7 for a metal's p."}, "notes": ["Our DFT code projects the states on free atoms' orbitals, made orthogonal by Löwdin's method, and our own script averages over energy, so counts and shares are approximate.", "A shell's centre is the mean energy of the middle 80% of its filled states, over all its element's atoms, and its marks are the means around their 10% and 90% points. Its count includes its share of the bonds, so a formally empty shell has one too.", "r²SCAN puts Gd's filled 4f states about 3 eV too high, and its empty ones too low.", "Energies are from the Fermi level, and states are counted down to −12 eV, or −17 for Gd 5d, Ga 4s and Ga 4p. A shell may have gaps between its marks, so its centre is a mean and needn't be a level. Weight in a distant band can pull a mark far out, and the centre too.", "Densities of states are of both spins, and are converged to about 5%, except beside narrow peaks and in dips. Those at the Fermi level are averaged over about 0.1 eV, so beside a steep edge they take in its tail.", "The rest of the states lies in shells that aren't named, such as most elements' outer s, or in no orbital, as between the atoms. Most metals' empty p shells aren't projected on, so their neighbours' counts and shares take in part of that weight.", "The d shell of Gd is wide enough to take in part of the neighbours' states, so its weight in the filled states and at the Fermi level can be too high.", "These states are calculated without spin–orbit coupling, which would split Gd 4f.", "The remaining notes are on the crystal's structure and ground state.", "r²SCAN can choose the wrong magnetic order in a metal."], "caution": "The crystal's structure or ground state is in some doubt; see the notes after the results.", "structure": {"cell": {"a": 4.252, "b": 11.096, "c": 4.137}, "sites": [["Gd", "4c", 0, 0.1442, 0.25], ["Ga", "4c", 0, 0.4304, 0.25]], "relaxed_in": "r²SCAN", "starting_structure": "a calculated one from the Materials Project"}, "values": {"filled_shells": {"Gd 5d": {"electrons_per_atom": 2.0, "centre_eV": -1.5, "lower_mark_eV": -5.6, "upper_mark_eV": -0.2}, "Gd 4f": {"electrons_per_atom": 7.0, "centre_eV": -5.21, "lower_mark_eV": -5.3, "upper_mark_eV": -5.2}, "Ga 4s": {"electrons_per_atom": 1.1, "centre_eV": -6.09, "lower_mark_eV": -8.0, "upper_mark_eV": -3.1}, "Ga 4p": {"electrons_per_atom": 2.3, "centre_eV": -1.73, "lower_mark_eV": -5.5, "upper_mark_eV": -0.3}}, "states_at_the_fermi_level_per_eV_per_atom": 0.65, "mean_states_per_eV_per_atom_in_ranges_from_the_fermi_level": {"−1.5 to 0 eV": 0.9, "−0.3 to 0 eV": 0.89, "0 to 0.3 eV": 0.5, "0 to 1.5 eV": 0.54}, "shares_at_the_fermi_level_percent": {"Gd 5d": 55, "Ga 4p": 37, "Gd 4f": 3, "Ga 4s": 1, "the rest": 4}, "states_at_the_fermi_level_per_eV_per_atom_of_its_element": {"Gd 5d": 0.72, "Gd 4f": 0.037, "Ga 4s": 0.011, "Ga 4p": 0.48}}, "ground_state": {"method": "r²SCAN", "program": "our DFT code", "energy_above_hull_meV_per_atom": 0, "magnetic_order": "ferromagnetic"}, "notes_on_the_results": {"notes": ["Within 1.5 eV of the Fermi level the density of states, per eV and atom and averaged over about 0.1 eV, is highest (1.18) at −0.50 eV. It stays above half of that from −1.28 to +0.03 eV. Within 1.5 eV of the Fermi level it is lowest (0.41) at +0.45 eV.", "The remaining notes are on the crystal's structure and ground state.", "Learned potentials relaxed some other structures of this formula and put them higher, and DFT didn't calculate them, so one may still be lower."]}, "run_times": {"this_property": ["Our DFT code, r²SCAN single point with density of states (4 atoms, 9×9×9 k-mesh, 4,624-point k-mesh for the density of states, spin-polarised): 39 s on 16 vCPUs (AMD EPYC)."]}}